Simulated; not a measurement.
{"formula": "TlBiCdCl6", "space_group": "P-31c", "property": "band gap", "method": {"name": "HSE06, without phonons or spin–orbit coupling, but for the values that name the coupling", "program": "dft", "known_error": "In our tests on ten halides of Tl or Pb, HSE06 without spin–orbit coupling missed the measured gap by 0.3 eV on average, either way."}, "notes": ["The change that spin–orbit coupling makes to the gap is from HSE06 made self-consistent with it.", "In our tests on five halides of Tl or Pb, HSE06's gap with the coupling was 0.4 to 1.0 eV narrower than the measured one."], "values": {"band_gap_eV": 4.32, "gap_type": "direct", "valence_top_at": "Γ", "conduction_bottom_at": "Γ", "least_direct_gap_eV": 4.32, "band_gap_with_spin_orbit_eV": 3.2, "least_direct_gap_with_spin_orbit_eV": 3.2}, "structure": {"cell": {"a": 6.959, "c": 13.287}, "sites": [["Tl", "2b", 0, 0, 0], ["Bi", "2c", "1/3", "2/3", 0.25], ["Cd", "2d", "2/3", "1/3", 0.25], ["Cl", "12i", 0.0096, 0.3785, 0.6343]], "relaxed_in": "r²SCAN+rVV10", "starting_structure": "a calculated one from the Alexandria database"}, "ground_state": {"method": "r²SCAN+rVV10", "program": "dft", "energy_above_hull_meV_per_atom": 31, "band_gap_eV": 3.82, "band_gap_with_spin_orbit_eV": 2.73, "magnetic_order": "none"}, "run_times": {"this_property": ["HSE06 single point with band energies (18 atoms, 12 k-points, bands at 5 k-points): 22 s on 16 vCPUs (AMD EPYC).", "HSE06 single point (18 atoms, 12 k-points): 10 s on 16 vCPUs (AMD EPYC).", "HSE06+SOC single point (18 atoms, 12 k-points): 54 s on 16 vCPUs (AMD EPYC).", "Together these used 23 vCPU-minutes."]}}